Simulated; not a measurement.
{"formula": "Lu5Re2C7", "space_group": "Cmmm", "property": "optical response and colour of a metal", "method": {"name": "r²SCAN", "program": "dft", "known_error": "In our tests on 21 metals, its reflectance near 633 nm missed the measured one by 4 percentage points in the median, but by 19 to 28 in copper, TiN and AuAl₂, and in an earlier test by 38 in VN."}, "notes": ["The spectrum is that of independent particles, without local fields or spin–orbit coupling. The free electrons' damping isn't calculated, but taken as 0.1 eV. The transitions between bands are smeared by 0.1 eV, and their lifetimes, which would smooth peaks and dips, are left out.", "A reflectance is a flat surface's at normal incidence, and the colour is that of its mirror reflection in daylight. They and ε are means over polarisations. The film is free-standing and has that mean ε, and the sunlight is AM1.5G. The sphere is far smaller than the wavelength, and a value for a range is a mean over photon energy. The dip is the lowest clear local minimum from 390 to 750 nm, and its place is only rough.", "The lowest plasmon is taken as the first energy at which ε₁ rises through zero with an ε₂ under 2, or under 5 if that zero is sharp. The strongest peak of energy loss can lie far higher. Over 8 eV ε₁ often grazes zero, so the plasmon can be many eV wide, and another zero could have counted. Its energy hasn't been tested against measurement."], "structure": {"cell": {"a": 7.892, "b": 14.16, "c": 3.327}, "sites": [["Lu", "2a", 0, 0, 0], ["Lu", "8q", 0.2073, 0.3706, 0.5], ["Re", "4i", 0, 0.2158, 0], ["C", "2b", 0.5, 0, 0], ["C", "4e", 0.25, 0.25, 0], ["C", "4g", 0.3289, 0, 0], ["C", "4j", 0, 0.1227, 0.5]], "relaxed_in": "r²SCAN", "starting_structure": "a calculated one from the Materials Project"}, "values": {"unscreened_plasma_energy_of_free_electrons_eV": 2.89, "least_unscreened_plasma_energy_over_polarisations_eV": 1.21, "polarisation_of_plasmon_and_onset": "along a", "lowest_plasmon_eV": 19.56, "interband_onset_eV": null, "reflectance_percent": {"450 nm": 45, "550 nm": 40, "633 nm": 42, "650 nm": 42}, "permittivity_at_633_nm": {"ε1": 8.1, "ε2": 14}, "dip_in_reflectance": {"wavelength_nm": 540, "reflectance_percent": 40}, "interband_ε2": {"0.5 eV": 23, "0.75 eV": 19, "1 eV": 17, "1.25 eV": 14, "1.5 eV": 13, "2 eV": 14, "3 eV": 12, "5 eV": 7.5}, "colour_CIELAB": {"L*": 70, "a*": 3, "b*": -4, "C*": 5}, "sunlight_absorbed_by_an_opaque_piece_percent": 56, "daylight_through_a_10_nm_film_percent": 32, "width_of_hyperbolic_range_eV": 0.0, "absorption_of_a_small_sphere_in_water_um2_per_um3": {"400 to 700 nm": 13, "700 to 1350 nm": 6.1}, "mean_interband_ε2_from_800_to_2500_nm": 17}, "ground_state": {"method": "r²SCAN", "program": "dft", "energy_above_hull_meV_per_atom": 0, "magnetic_order": "none"}, "notes_on_the_results": {"notes": ["The free electrons' plasma energy is 2.89 eV (3.7 along a, 1.2 along b and 3.1 along c). The plasmon is given for light polarised along a, where the crystal conducts best. That polarisation's ε₁ first rises through zero at 1.00 eV, but with an ε₂ of 20 that is too damped to count as a plasmon. The lowest zero that is sharp, or has little loss, is the plasmon at 19.56 eV.", "Up to 8 eV, the mean ε₂ of the transitions between bands has a local peak of 16 at 2.7 eV. For light polarised along a, the ε₂ of the transitions between bands is already over 1 at 0.3 eV, the lowest energy that is looked at, so no onset is given. A clear window, in which it stays under 1 just above the plasmon, is looked for only where the plasmon lies under 5 eV.", "At 633 nm, depending on the polarisation, it reflects 46% along a, 43% along b and 37% along c, a contrast of 9 points.", "The absorption of a small sphere of it in water has no strong, clear peak between 0.5 and 5 eV, but rises to 51 μm² per μm³ by 5 eV. The sphere's plasmon needs ε₁ near −3.5 and a small ε₂.", "From 3.70 eV to 5.71 eV, ε₁ is negative for one polarisation and positive for another, and that is the widest of several such stretches. But to count as hyperbolic it has to be larger in size than ε₂ in both, and no such range is 0.05 eV wide. Within that stretch it comes nearest at 4.00 eV, where ε is −5.9 + 13i along a, 4.5 + 9.7i along b and 3.4 + 10i along c."]}, "run_times": {"this_property": ["r²SCAN single point with independent-particle optics (14 atoms, 320 k-points, 94 empty bands): 81 min on 4 vCPUs (AMD EPYC)."]}}